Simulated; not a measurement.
{"what": "the Si 2p and O 1s XPS lines at a defect", "defect": "a dangling bond on Si, backed by two Si and one O", "place": "0.8 Å into the Si from interface 2, stretched Si(001) under SiO₂", "stack": "SiO₂ on stretched Si(001)", "series": ["XPS lines: the dangling bond left at site 111 in a stack of SiO₂ on Si(001) (model 3), and in stacks of the same bonding, by the stack's biaxial strain", "XPS lines: the dangling bonds of one stack, in a stack of SiO₂ on stretched Si(001)"], "model": "The clean cell has 208 atoms and is 11.1 × 11.1 Å in the plane. It repeats 18 Å of Si and 12 Å of amorphous SiO₂, with no vacuum. In the plane the Si is stretched by 1.5% from r²SCAN's lattice constant (a = 5.444 Å), and the oxide with it. The film is one small, fully bonded network of about 2.1 g/cm³, which stands in for the glass. The channel's atoms with one, two and three bonds to O number 2, 5 and 2 at interface 1, and 2, 5 and 0 at interface 2. The cell has the bonds of a model of SiO₂ on Si(001). That is one of 48 networks that were annealed by switching bonds under a model of springs, with six H atoms on chosen sorts of site. The learned potential PET-MAD relaxed the lowest, and r²SCAN chose among eight for a low energy, a clean gap, a small field in the channel and a usual density. The cell was aged until 47 anneals and pushes with PET-MAD proposed nothing that r²SCAN put 0.01 eV lower. r²SCAN then relaxed its atoms and its period. A real interface has many local structures, and this is only one. The disorder of so small a cell leaves a built-in field of about 0.5 V/nm in the film, in HSE06, which shifts its levels with depth.", "method": "XPS binding energies by ΔSCF in VASP 6.6.1, with plane waves to 420 eV and PAW potentials, in the screened hybrid HSE06, the meta-GGA r²SCAN and the GGA PBEsol, each self-consistent. A binding energy is the total energy with one core electron taken from one atom, less the ground state's, with the atoms held. The valence electrons relax about the hole. The hole is spherical and has no spin, and the other core electrons are frozen, so there are no multiplets, spin–orbit splittings, satellites or widths. The structures were relaxed beforehand in our DFT code's HSE06. The runs have the one k-point (¼, ¼, ¼). The electron leaves the cell, and the hole's periodic images are removed by this study's own solution of Komsa and Pasquarello's model, with the layers' calculated optical permittivities. That leaves a lone hole at its nearest interface, with the thick layer on each side going on for ever, and with any layer of under 8.5 Å between them as it is. No layer has free carriers. The defect has the lowest form that a search found near its site, from starts that were built by rule or proposed by learned potentials. It's named as it was built, and its bonds show what it became. Only a few of the added and near atoms have a hole. Most near ones were picked for a bond to an added atom or for the largest change of their potential in our DFT code, so they aren't typical. Each charge has the spin that a search for lower electronic states found in our DFT code, and keeps it with the hole. Of the charges that stayed at the defect, those given are up to three that HSE06 has lowest as the Fermi level crosses the gap of Si, with the one at its top, and the neutral one of a bare O vacancy. None under −4 was tried, and those over +4 only for some impurities and added protons. The defect's own images are removed by that model too, with static permittivities, and its cell is lined up with the clean stack at the far atoms. The PAW files are H, O and Si_GW. VASP's warning from BRMIX comes once, as a charged cell's run starts from neutral atoms' densities, and is harmless there. Where mixing didn't settle, a run went on by direct minimisation, and any error from FEXCP is that first try's.", "known_errors": "Against measurements, this study's HSE06 values (r²SCAN's at metals) were off on average by 0.32 eV (28.4%) in 55 shifts of atoms at interfaces or defects (with the right sign in 50 of the 51 of 0.3 eV or more), 0.33 eV (12.1%) in 16 shifts between layers (with the right sign in 16 of the 16 of 0.3 eV or more) and 0.42 eV (42% of a typical shift of 1 eV) in 38 lines counted from another element's or from a metal's Fermi level. Our marks are 25% with nine right signs in ten for each of the first two groups, and 0.5 eV for the third. By those, the first misses. Without GeO₂'s values, whose miss led us to change Ge's PAW file, the first group was 0.29 eV (26.6%) off, and the first misses. 49 more measured values have no calculated one. A measured peak's assignment to a bonding is itself often inferred, and some were measured on another shell, as Ga's and Ge's 3d. Of the shifts in the first two groups, Si's 36 were 0.20 eV (10.8%) off; O's 12 were 0.50 eV (32.1%) off. As a test of the frozen core, HSE06's shifts between gas molecules were set against all-electron ΔSCF in PySCF: Si 2p was, on average over 5 shifts, 0.26 eV (12%) too large; O 1s was, on average over 15 shifts, 0.02 eV (1%) off. In r²SCAN, a cell of twice the area moved six shifts in three clean stacks by up to 0.04 eV (4% of a shift of 1 eV), and a 4 × 4 mesh of k-points by up to 0.01. A shift between two layers includes this model's interface dipole. Its error can only be judged from the band offsets, which have the functional's own error too. Over this study's defects the size checks average 0.02, 0.03 and 0.07 eV at charges 0, ±1 and ±2 (about 9, 3 and 6% of the initial-state changes), though far-reaching forms have none. At ±3 and ±4, where few have one, the correction for the defect's images averages 0.4 eV (25%). No higher charge has one, so those are the least sure. ", "notes": ["An unpaired electron splits the lines of the atoms that it lies on, and the values are of the mean.", "No value is given where it wasn't run, as r²SCAN's hole had drawn electrons into an empty level. That is so in HSE06 for Si1 in charge +1 and Si1 in charge 0.", "No value is given where the hole pulls an empty level under the filled ones, and draws electrons into it, which sudden photoemission need not do. That is so in r²SCAN and PBEsol for Si1 in charge +1 and Si1 in charge 0.", "No value is given where the far atoms' levels don't move as a lone hole would move them, so that its images can't be removed. That is so in r²SCAN and PBEsol for O154 in charge +1."], "conventions": "A shift is positive where the binding energy is higher, and counts from a layer's mean line in the clean stack: Si 2p from that of the Si and O 1s from that of the amorphous SiO₂. A mean line is that of the layer's regular inner atoms, with their mean initial state and the mean screening of up to three of them. A shift's initial-state part is that of the core's Kohn–Sham level in the ground state, and its final-state part is the rest, which comes from how the hole is screened. Each binding energy is calculated as a difference from the same line in a gas, and put on an absolute scale by the measured Si 2p at 107.3 eV in SiH₄ (as given in Ozaki, arXiv:1607.05544, 2016) and O 1s at 539.9 eV in H₂O (as given in Huang, J. Chem. Theory Comput., 20, 7990, 2024). A shift uses no measured value. The valence edge of Si is its bulk's, at the layer's middle in the clean stack, in each functional's own bands, and a crystal's includes spin–orbit coupling. Its distance from this cell's last filled level is our DFT code's, with r²SCAN's for PBEsol. A measurement from the Fermi level is higher by that level's height over the edge. An IAO charge is an atom's charge in our DFT code's intrinsic atomic orbitals, in HSE06, without the hole. Atoms keep their numbers in the clean stack. A depth counts from the plane that divides two layers, which an interface's own atoms can lie on either side of. Both interfaces are stretched Si(001) under SiO₂. Added atoms follow the last. A change is an atom's binding energy with the defect, less its own in the clean stack. Places in Å count from the defect's centre, with z across the layers. A size check is what a cell of twice the area, relaxed again, would add to a line's initial-state part, going by the potential at that atom in our DFT code's HSE06. The values don't include it.", "mean_lines_of_the_clean_stack": [{"line": "Si 2p", "layer": "Si", "inner_atoms": 72, "of_which_a_hole_counts_in_the_mean": 1, "shift_eV": "the zero", "Si 2p binding energy from the valence edge of Si, eV": {"HSE06": 99.3, "r²SCAN": 99.43, "PBEsol": 99.75}, "standard_deviation_of_their_initial_state_shifts_in_PBEsol_eV": 0.08, "slope_of_the_layer's_initial_state_shifts_along_z_in_PBEsol_eV_per_nm": -0.02, "part of the line that is screening by the other layers, in the continuum model, eV": 0.02}, {"line": "Si 2p", "layer": "amorphous SiO₂", "inner_atoms": 16, "of_which_a_hole_counts_in_the_mean": 3, "shift_eV": {"HSE06": 4.2, "r²SCAN": 4.31, "PBEsol": 3.92}, "Si 2p binding energy from the valence edge of Si, eV": {"HSE06": 103.5, "r²SCAN": 103.74, "PBEsol": 103.68}, "standard_deviation_of_their_initial_state_shifts_in_PBEsol_eV": 0.25, "slope_of_the_layer's_initial_state_shifts_along_z_in_PBEsol_eV_per_nm": 0.74, "part of the line that is screening by the other layers, in the continuum model, eV": -0.21}, {"line": "O 1s", "layer": "amorphous SiO₂", "inner_atoms": 26, "of_which_a_hole_counts_in_the_mean": 3, "shift_eV": "the zero", "O 1s binding energy from the valence edge of Si, eV": {"HSE06": 532.43, "r²SCAN": 532.73, "PBEsol": 532.91}, "standard_deviation_of_their_initial_state_shifts_in_PBEsol_eV": 0.16, "slope_of_the_layer's_initial_state_shifts_along_z_in_PBEsol_eV_per_nm": 0.74, "part of the line that is screening by the other layers, in the continuum model, eV": -0.24}], "the_same_atoms_in_the_clean_stack": [{"atom": "Si1", "place": "0.7 Å into the Si from interface 2", "bonds_angstrom": {"H111": 1.463, "O154": 1.64, "Si9": 2.352, "Si10": 2.36}, "iao_charge": 0.69, "Si 2p shift, eV": {"HSE06": 0.91, "r²SCAN": 0.96, "PBEsol": 0.8}, "parts_of_PBEsol's_shift_eV": {"initial_state": 0.2, "final_state": 0.6}}, {"atom": "O154", "place": "0.1 Å into the amorphous SiO₂ from interface 2", "bonds_angstrom": {"Si129": 1.613, "Si1": 1.64}, "bond_angles_degrees": [153], "iao_charge": -0.92, "O 1s shift, eV": {"HSE06": -1.04, "r²SCAN": -1.04, "PBEsol": -1.04}, "parts_of_PBEsol's_shift_eV": {"initial_state": -0.09, "final_state": -0.95}}], "with_the_defect": [{"charge": "+1", "net_spin_moment_mu_B": 0, "Fermi levels at which our DFT code's HSE06 has it lowest of the charges that stayed at the defect, in eV over the valence edge of Si where that layer comes nearest, in a gap of 0.88 eV": [0.0, 0.45], "place": "1.0 Å into the Si from interface 2", "atoms_with_a_hole": [{"atom": "Si1", "which": "0.0 Å from the defect's centre", "place": "1.0 Å into the Si from interface 2", "bonds_angstrom": {"O154": 1.592, "Si10": 2.312, "Si9": 2.333}, "bond_angles_degrees": [116, 121, 121], "iao_charge": 0.88, "size_check_eV": -0.01}, {"atom": "O154", "which": "1.6 Å from the defect's centre", "place": "0.3 Å into the amorphous SiO₂ from interface 2", "bonds_angstrom": {"Si1": 1.592, "Si129": 1.653}, "bond_angles_degrees": [165], "iao_charge": -0.86, "O 1s shift, eV": {"HSE06": -0.11}, "change_eV": {"HSE06": 0.93}, "size_check_eV": 0.0}], "near_atoms_angstrom": {"Si1": [0.0, 0.0, 0.0], "O154": [-0.57, -0.65, -1.34], "Si10": [1.68, -1.19, 1.05], "Si9": [-1.23, 1.6, 1.17], "Si129": [-1.54, -1.29, -2.51], "O187": [2.34, 1.9, -1.32], "Si19": [0.17, -2.5, 2.38], "Si22": [-2.55, 0.15, 2.47], "Si18": [3.03, 0.29, 2.34], "Si17": [0.25, 3.05, 2.34], "O185": [-2.57, -2.29, -1.74], "Si6": [-2.79, 2.7, -0.19], "O156": [-1.79, 3.18, -1.38], "Si4": [2.72, -2.8, -0.37], "O189": [-2.31, -0.03, -3.18], "O178": [1.18, 1.42, -3.6], "Si25": [-1.14, -1.15, 3.79]}, "PBEsol's initial-state changes of the near atoms' lines, with no hole, eV": {"Si1 2p": 1.74, "O154 1s": 1.21, "Si10 2p": 0.63, "Si9 2p": 0.77, "Si129 2p": 0.62, "O187 1s": 0.52, "Si19 2p": 0.46, "Si22 2p": 0.52, "Si18 2p": 0.35, "Si17 2p": 0.33, "O185 1s": 0.51, "Si6 2p": 0.44, "O156 1s": 0.35, "Si4 2p": 0.39, "O189 1s": 0.34, "O178 1s": 0.31, "Si25 2p": 0.34}}, {"charge": "0", "net_spin_moment_mu_B": 1, "hirshfeld_spins_in_dft's_HSE06": {"Si1": 0.54}, "Fermi levels at which our DFT code's HSE06 has it lowest of the charges that stayed at the defect, in eV over the valence edge of Si where that layer comes nearest, in a gap of 0.88 eV": [0.45, 0.88], "place": "0.8 Å into the Si from interface 2", "atoms_with_a_hole": [{"atom": "Si1", "which": "0.0 Å from the defect's centre", "place": "0.8 Å into the Si from interface 2", "bonds_angstrom": {"O154": 1.638, "Si10": 2.34, "Si9": 2.349}, "bond_angles_degrees": [108, 111, 116], "iao_charge": 0.54, "size_check_eV": -0.01}, {"atom": "O154", "which": "1.6 Å from the defect's centre", "place": "0.3 Å into the amorphous SiO₂ from interface 2", "bonds_angstrom": {"Si129": 1.612, "Si1": 1.638}, "bond_angles_degrees": [165], "iao_charge": -0.9, "O 1s shift, eV": {"HSE06": -1.09, "r²SCAN": -1.08, "PBEsol": -1.09}, "parts_of_PBEsol's_shift_eV": {"initial_state": 0.1, "final_state": -1.19}, "change_eV": {"HSE06": -0.05, "r²SCAN": -0.05, "PBEsol": -0.05}, "parts_of_PBEsol's_change_eV": {"initial_state": 0.18, "final_state": -0.23}, "size_check_eV": -0.01}], "near_atoms_angstrom": {"Si1": [0.0, 0.0, 0.0], "O154": [-0.78, -0.96, -1.08], "Si10": [1.43, -1.35, 1.27], "Si9": [-1.36, 1.32, 1.38], "O187": [2.32, 1.73, -1.12], "Si129": [-1.73, -1.54, -2.24], "Si19": [0.03, -2.7, 2.62], "O156": [-1.98, 3.01, -1.12], "O178": [1.11, 1.23, -3.39], "Si17": [0.07, 2.82, 2.55], "Si18": [2.85, 0.07, 2.56], "Si22": [-2.71, -0.03, 2.72], "Si6": [-2.93, 2.48, 0.1], "O189": [-2.49, -0.27, -2.94], "Si4": [2.54, -2.95, -0.1], "Si133": [2.56, 1.39, -2.69], "O185": [-2.79, -2.54, -1.52]}, "PBEsol's initial-state changes of the near atoms' lines, with no hole, eV": {"Si1 2p": 0.29, "O154 1s": 0.18, "Si10 2p": 0.0, "Si9 2p": 0.13, "O187 1s": 0.06, "Si129 2p": 0.05, "Si19 2p": -0.03, "O156 1s": 0.01, "O178 1s": 0.02, "Si17 2p": -0.01, "Si18 2p": -0.01, "Si22 2p": 0.03, "Si6 2p": 0.03, "O189 1s": -0.04, "Si4 2p": 0.0, "Si133 2p": 0.03, "O185 1s": 0.07}}], "median minutes for one hole on 32 CPUs, with each functional starting from the last one's orbitals": {"PBEsol": 2.9, "r²SCAN": 3.3, "HSE06": 9.5}, "run_times": ["single points of the ground state in VASP, in PBEsol, then r²SCAN, then HSE06, 3 runs (207 to 208 atoms): 1,031 to 2,725 s each on 32 vCPUs (Intel Xeon).", "single points with a core hole in VASP, in PBEsol, then r²SCAN, then HSE06, 11 runs (207 to 208 atoms): 694 to 1,947 s each on 32 vCPUs (AMD EPYC, Intel Xeon).", "single points with a core hole in VASP, in PBEsol, then r²SCAN, 2 runs (207 atoms): 535 to 585 s each on 32 vCPUs (AMD EPYC, Intel Xeon)."]}